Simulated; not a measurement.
{"formula": "Nb3PtC", "space_group": "Cmcm", "property": "relaxed structure and formation energy", "method": {"name": "r²SCAN", "program": "dft", "known_error": "On alloys and other crystals with few anions or none in our tests, it missed measured formation enthalpies by 0.05 eV per atom and volumes by 1.5% on average. Its competing phases and elements may have used any of our builds. Put on one zero, their energies agreed within 0.13 meV per atom in nine of ten, but about one magnetic run in fifty ended in another state."}, "notes": ["A learned potential took the relaxation's first steps, and DFT finished it. No distortion of lower symmetry was looked for, except any that an order of spins or orbitals brings, so the crystal may be unstable against one.", "The values with spin–orbit coupling rest on a further run, with no atom moved. All the others leave it out.", "The hull is built from a list of measured and predicted phases of these elements, in the same method. Most of those were relaxed by a learned potential and then loosely by DFT, which in a few left the potential's cell as it was.", "In our tests the cohesive energies of 22 transition metals missed by 0.4 eV per atom on average, and a compound carries its elements' errors in proportion.", "The states at the Fermi level are averaged over about 0.1 eV.", "A label such as Nb1 counts that element's sites, in the structure's order.", "The formation energy is relative to bcc Nb, fcc Pt and graphite.", "Our list of phases has no other structure of this formula, so none was compared."], "structure": {"cell": {"a": 3.2, "b": 10.977, "c": 8.657}, "sites": [["Nb", "4c", 0, 0.0414, 0.25], ["Nb", "8f", 0, 0.3717, 0.0483], ["Pt", "4c", 0, 0.7449, 0.25], ["C", "4a", 0, 0, 0]], "relaxed_in": "r²SCAN", "before_relaxation": {"source": "a calculated one from the Alexandria database", "space_group": "Cmcm", "cell": {"a": 3.195, "b": 11.105, "c": 8.724}, "sites": [["Nb", "4c", 0, 0.0398, 0.25], ["Nb", "8f", 0, 0.3715, 0.0466], ["Pt", "4c", 0, 0.7447, 0.25], ["C", "4a", 0, 0, 0]]}}, "values": {"formation_energy_eV_per_atom": -0.59, "energy_above_hull_meV_per_atom": 49, "cohesive_energy_eV_per_atom": 7.11, "band_gap_eV": 0.0, "states_at_fermi_level_per_eV_per_atom": 0.72, "unenhanced_sommerfeld_coefficient_mJ_per_K2_per_mol_of_atoms": 1.69, "density_g_per_cm3": 10.61, "volume_Å3_per_atom": 15.2, "magnetic_order": "none", "formation_energy_with_spin_orbit_eV_per_atom": -0.592, "band_gap_with_spin_orbit_eV": 0.0, "states_at_fermi_level_with_spin_orbit_per_eV_per_atom": 0.7, "dimensions_of_bonding": 3, "is_polar": false, "nearest_neighbours_Å": {"Nb–C": 2.17, "Nb–Pt": 2.75}, "neighbours": {"Nb1": "2 C at 2.21 Å (156° apart), 3 Pt (2 at 2.75 and 1 at 3.25 Å) and 10 Nb (4 at 3.01, 4 at 3.18 and 2 at 3.20 Å)", "Nb2": "2 C at 2.17 Å (95° apart), 3 Pt (2 at 2.75 and 1 at 2.88 Å) and 10 Nb at 2.94 to 3.49 Å", "Pt": "9 Nb (6 at 2.75, 2 at 2.88 and 1 at 3.25 Å) and 2 Pt at 3.20 Å", "C": "6 Nb (4 at 2.17 and 2 at 2.21 Å) [CNb₆ octahedron, angles 85 to 95°]"}, "lowest_mixture_of_other_formulas": [{"formula": "Nb2C", "space_group": "Pnma", "share_of_atoms": 0.6, "formation_energy_eV_per_atom": -0.591, "structure_is_from": "the Materials Project"}, {"formula": "NbPt", "space_group": "P4/mmm", "share_of_atoms": 0.4, "formation_energy_eV_per_atom": -0.71, "structure_is_by_analogy": true}], "energy_above_that_mixture_meV_per_atom": 49}, "notes_on_the_results": {"notes": ["No lower state came from starting with parallel or opposed spins."]}, "run_times": {"relaxation_and_ground_state": ["The learned potential PET-MAD, first guess at the structure, which DFT may not use (10 atoms): 10 s on 4 vCPUs (AMD EPYC).", "r²SCAN single point, 10 runs (10 atoms): from 9 s (288 k-points, light settings) to 41 s (288 k-points, spin-polarised, light settings) on 4 vCPUs (Intel Xeon), summing to 4.2 min.", "r²SCAN single point, 3 runs (spin-polarised, light settings): from 14 s (10 atoms, 288 k-points) to 31 s (20 atoms, 120 k-points) on 16 vCPUs (Intel Xeon), summing to 74 s.", "r²SCAN relaxation (10 atoms, 288 k-points, 6 steps): 17 s on 16 vCPUs (Intel Xeon).", "r²SCAN single point with band energies (10 atoms, 288 k-points, bands at 238 k-points): 15 s on 16 vCPUs (Intel Xeon).", "r²SCAN single point with density of states (10 atoms, 144 k-points, 1,152-point k-mesh for the density of states): 11 s on 16 vCPUs (Intel Xeon).", "r²SCAN+SOC single point with density of states (10 atoms, 144 k-points, 1,152-point k-mesh for the density of states): 50 s on 16 vCPUs (Intel Xeon).", "Together these used 62 vCPU-minutes."]}}